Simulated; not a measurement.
{"formula": "BiI3", "space_group": "R-3", "property": "the gap and the moments in a hybrid functional", "method": {"name": "a hybrid functional, starting from the crystal as relaxed in r²SCAN+rVV10", "program": "dft", "settings": {"hybrid": "PBE0"}, "run_in": "PBE0", "as_run": ["The DFT code calculated the crystal as relaxed in r²SCAN+rVV10, with no atom moved, in PBE0, which has 25% exact exchange at every range, with the rest of exchange and correlation from PBE."], "in_general": "Bands and any moments are made self-consistent in the hybrid from the ground state's magnetic order, with atoms held and without spin–orbit coupling. The less a crystal screens, the more exact exchange it needs. In our tests against 125 nonmagnetic solids' measured gaps, HSE06 was mostly nearer where PBE0 gave under 5 eV, which averaged 0.5 too wide. PBE0 was nearer above. Beyond 6.5 eV both fell short. The DFT code gives the levels and the moments, and our own scripts find the band edges among them.", "caveats": ["Spin–orbit coupling, which is left out, may narrow this gap. In our tests on 266 insulators with bismuth, pooled over methods from PBE and r²SCAN to hybrids and G₀W₀, it took 0.45 eV off the gap in the median, and up to 1.7."]}, "notes": ["The DFT code calculated the crystal as relaxed in r²SCAN+rVV10, with no atom moved, in PBE0, which has 25% exact exchange at every range, with the rest of exchange and correlation from PBE."], "structure": {"cell": {"a": 7.55, "c": 20.871}, "sites": [["Bi", "6c", 0, 0, 0.1666], ["I", "18f", 0.0033, 0.3353, 0.9198]], "relaxed_in": "r²SCAN+rVV10", "starting_structure": "a measured one from the Crystallography Open Database"}, "values": {"band_gap_by_PBE0_in_eV": 3.72}, "notes_on_the_results": {"notes": ["Band gap (PBE0): 3.72 eV, indirect, from a point near k = (0.09, 0.11, 0.76) to the zone-boundary point k = (0, 0, 1.5). At their nearest, the two edges' k-points lie 0.28 Å⁻¹ apart. The least direct gap is 3.74 eV, at a point near k = (0, 0, 1). Spin–orbit coupling, which is left out, may narrow this gap. In our tests on 266 insulators with bismuth, pooled over methods from PBE and r²SCAN to hybrids and G₀W₀, it took 0.45 eV off the gap in the median, and up to 1.7. r²SCAN+rVV10's own gap is 2.72 eV, from a point near k = (0.09, 0.11, 0.76) to a point near k = (0, 0, 1), and its least direct gap is 2.74 eV. Here k is in the reciprocal axes of the conventional cell."]}, "run_times": {"this_calculation": ["PBE0 single point with band energies (8 atoms, 3×3×3 k-mesh, bands at 6 k-points): 19 s on 16 vCPUs (AMD EPYC)."]}}